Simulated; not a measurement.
{"formula": "FeSb2S4", "space_group": "Pnma", "property": "sound speeds, the Debye temperature, and rough estimates of the thermal conductivity", "method": {"name": "Christoffel's equation for sound, starting from the crystal as relaxed in PBE+U (U = 3.5 eV on Fe)", "program": "dft", "run_in": "PBE+U", "by_quantity": ["Debye temperature, longitudinal speed of sound, transverse speed of sound: PBE+U, from the elastic constants"], "in_general": "The elastic constants, from strained cells in the ground state's own method, give the speeds and the Debye temperature. Cahill's model gives the conductivity of a glass, and Slack's formula a rough one for the crystal, with no scattering calculated and the anharmonicity guessed from Poisson's ratio. In our test on 51 measured crystals, with r²SCAN's elastic constants, Slack's was typically off by a factor of 2.6, either way. The ground state's own program gives the stresses. Our own scripts fit the elastic constants to them, and apply the published formulas."}, "values": {"longitudinal_sound_speed_of_a_polycrystal_in_km/s": 3.25, "shear_sound_speed_of_a_polycrystal_in_km/s": 1.95, "Debye_mean_of_the_sound_speeds_in_km/s": 2.09, "highest_sound_speed_in_any_direction_in_km/s": 4.43, "lowest_sound_speed_in_any_direction_in_km/s": 1.38, "acoustic_impedance_of_a_polycrystal_in_MRayl": 14.3, "Debye_temperature_from_the_elastic_constants_in_K": 218, "least_lattice_thermal_conductivity_at_300_K_by_Cahill's_model_in_W/(m_K)": 0.47, "lattice_thermal_conductivity_at_300_K_by_Slack's_formula_in_W/(m_K)": 1.2}, "structure": {"cell": {"a": 11.544, "b": 3.809, "c": 14.722}, "sites": [["Fe", "4c", 0.1797, 0.25, 0.1668], ["Sb", "4c", 0.0441, 0.25, 0.6181], ["Sb", "4c", 0.3553, 0.25, 0.444], ["S", "4c", 0.0743, 0.25, 0.3153], ["S", "4c", 0.2015, 0.25, 0.7296], ["S", "4c", 0.275, 0.25, 0.0118], ["S", "4c", 0.455, 0.25, 0.5955]], "relaxed_in": "PBE+U (U = 3.5 eV on Fe)", "starting_structure": "a measured one from the Crystallography Open Database"}, "notes_on_the_results": {"notes": ["Sound, from the elastic constants by the DFT code's PBE+U: in a polycrystal 3.25 km/s lengthwise and 1.95 in shear, from a bulk modulus of 24.1 GPa, a shear modulus of 16.7 GPa and a density of 4.39 g/cm³. Its acoustic impedance is 14.3 MRayl.", "The three waves' speeds in km/s are 2.80, 2.58 and 1.95 along a; 4.43, 2.58 and 1.82 along b; 2.44, 1.95 and 1.82 along c. Over all directions they range from 1.38 to 4.43.", "Debye temperature: 218 K, from a mean speed of 2.09 km/s, which is over the single crystal's directions and weights the slowest waves most.", "Cahill's model gives 0.47 W/(m K) at 300 K for the conductivity that its lattice would have as a glass, which is roughly the least that it could have.", "Slack's formula gives 1.2 W/(m K) at 300 K, for 28 atoms in the primitive cell and a Grüneisen parameter of 1.36, which is only guessed from Poisson's ratio, 0.22. No scattering of phonons was calculated."]}, "run_times": {"this_calculation": ["PBE+U relaxation in a fixed cell for the elastic constants, 9 runs (56 atoms, 16 k-points, spin-polarised): from 2.4 min to 6.4 min (both of those: 6 steps) on 16 vCPUs, summing to 35 min."]}}